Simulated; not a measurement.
{"formula": "Hf7ZrO16", "space_group": "P1", "property": "second-order optical susceptibility", "method": {"name": "r²SCAN perturbation theory to third order, for the electrons at low frequency with the ions held", "program": "The DFT code, with our own scripts for the figures over directions", "known_error": "In our tests on 17 crystals with gaps over 1.5 eV in r²SCAN, a main entry was typically 15% from the one measured with infrared light and at worst 3 times it, in NaNO₂, and small entries were far rougher."}, "notes": ["The response has local fields but no excitons, and keeps r²SCAN's own gap, which is about 4.8 eV on its k-mesh, though a mesh can miss the band edges.", "d is half of χ⁽²⁾, in Voigt's notation with x along a, y along b and z normal to both. Symmetry, and Kleinman's at low frequency, gives the entries that aren't listed, and all change sign in the inverted crystal.", "A powder's d is Kurtz and Perry's root mean square over orientations, which ignores phase matching. The largest d is a size, without its sign.", "Miller's ratio is the powder's d over the cube of the mean linear susceptibility.", "A direction in square brackets is a lattice vector's.", "The values leave out spin–orbit coupling.", "The remaining notes are on the crystal's structure and ground state.", "The gap in r²SCAN is typically 20 to 30% too narrow, by our tests."], "values": {"powder_d_pm_per_V": 3.97, "largest_d_with_pump_and_harmonic_polarised_alike_pm_per_V": 7.15, "light_polarised_for_that_d": "along [1 −1 0]", "d_pm_per_V": {"d16": 3.51, "d12": -3.42, "d13": 3.19, "d23": -3.13, "d11": 0.33, "d22": -0.21, "d32": 0.14, "d14": 0.09, "d33": -0.08, "d31": -0.03}, "refractive_indices_for_light_polarised": {"at θ = 1° from z and φ = 85° from x": 2.158, "at θ = 90° from z and φ = −44° from x": 2.164, "at θ = 89° from z and φ = −134° from x": 2.212}, "miller_ratio_pm_per_V": 0.076}, "structure": {"cell": {"a": 7.137, "b": 7.146, "c": 7.276, "alpha": 119.25, "beta": 119.16, "gamma": 90.33}, "sites": [["Hf", "1a", 0, 0, 0], ["Hf", "1a", 0.0167, 0.0165, 0.4999], ["Hf", "1a", 0.0326, 0.5323, 0.5653], ["Hf", "1a", 0.0493, 0.5493, 0.065], ["Hf", "1a", 0.4997, 0.4991, 0.0001], ["Hf", "1a", 0.5324, 0.0313, 0.5646], ["Hf", "1a", 0.5497, 0.0486, 0.0646], ["Zr", "1a", 0.5174, 0.5161, 0.5013], ["O", "1a", 0.0004, 0.8604, 0.6645], ["O", "1a", 0.1216, 0.3709, 0.7642], ["O", "1a", 0.1782, 0.928, 0.3012], ["O", "1a", 0.1861, 0.5481, 0.398], ["O", "1a", 0.3207, 0.1787, 0.1639], ["O", "1a", 0.3693, 0.7268, 0.8975], ["O", "1a", 0.389, 0.1384, 0.8005], ["O", "1a", 0.4096, 0.6602, 0.2634], ["O", "1a", 0.5011, 0.359, 0.6654], ["O", "1a", 0.6224, 0.8726, 0.7653], ["O", "1a", 0.6784, 0.4272, 0.2992], ["O", "1a", 0.6877, 0.0481, 0.3991], ["O", "1a", 0.8202, 0.6811, 0.1643], ["O", "1a", 0.8688, 0.2279, 0.8988], ["O", "1a", 0.8918, 0.6402, 0.802], ["O", "1a", 0.9104, 0.1598, 0.2646]], "relaxed_in": "r²SCAN", "starting_structure": "an ordered model of a disordered alloy, made by putting other elements into a structure from the Materials Project or the Crystallography Open Database and relaxing it with the learned potential PET-OMat"}, "ground_state": {"method": "r²SCAN", "program": "dft", "energy_above_hull_meV_per_atom": 20, "magnetic_order": "none"}, "run_times": {"this_property": ["r²SCAN DFPT Raman tensors and χ⁽²⁾ with their ground state (24 atoms, 3×3×3 k-mesh, further k-points of its own for the field's response): 2.3 min on 16 vCPUs (AMD EPYC)."]}}